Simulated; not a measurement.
{"formula": "Li2Nb2OsIrGa2", "space_group": "P-4m2", "property": "orbital make-up of the electronic states", "method": {"name": "r²SCAN, with Löwdin's projections of the states", "program": "our DFT code", "known_error": "In our tests on 61 crystals, our DFT code and VASP agreed within 0.05 eV on a centre and 1 point on a share nine times in ten, but another choice of orbitals often changes a share by 10 to 60% of itself, and typically moves a centre by 0.1 eV, or by 0.3 for an early metal's d and 0.7 for a metal's p."}, "notes": ["Our DFT code projects the states on free atoms' orbitals, made orthogonal by Löwdin's method, and our own script averages over energy, so counts and shares are approximate.", "A shell's centre is the mean energy of the middle 80% of its filled states, over all its element's atoms, and its marks are the means around their 10% and 90% points. Its count includes its share of the bonds, so a formally empty shell has one too.", "Energies are from the Fermi level, and states are counted down to −12 eV, or −17 for Nb 4d, Ga 4s and Ga 4p. A shell may have gaps between its marks, so its centre is a mean and needn't be a level. Weight in a distant band can pull a mark far out, and the centre too.", "Densities of states are of both spins, and are converged to about 5%, except beside narrow peaks and in dips. Those at the Fermi level are averaged over about 0.1 eV, so beside a steep edge they take in its tail.", "The rest of the states lies in shells that aren't named, such as most elements' outer s, or in no orbital, as between the atoms. Most metals' empty p shells aren't projected on, so their neighbours' counts and shares take in part of that weight.", "These states are calculated without spin–orbit coupling, which would split Ir 5d and Os 5d."], "structure": {"cell": {"a": 4.342, "c": 6.124}, "sites": [["Li", "1a", 0, 0, 0], ["Li", "1c", 0.5, 0.5, 0.5], ["Nb", "2g", 0, 0.5, 0.2491], ["Os", "1b", 0.5, 0.5, 0], ["Ir", "1d", 0, 0, 0.5], ["Ga", "2g", 0, 0.5, 0.7544]], "relaxed_in": "r²SCAN", "starting_structure": "a calculated one from the Open Quantum Materials Database"}, "values": {"filled_shells": {"Nb 4d": {"electrons_per_atom": 4.3, "centre_eV": -2.11, "lower_mark_eV": -4.9, "upper_mark_eV": -0.4}, "Os 5d": {"electrons_per_atom": 7.0, "centre_eV": -2.39, "lower_mark_eV": -4.2, "upper_mark_eV": -1.0}, "Ir 5d": {"electrons_per_atom": 7.9, "centre_eV": -2.97, "lower_mark_eV": -4.4, "upper_mark_eV": -1.4}, "Ga 4s": {"electrons_per_atom": 1.1, "centre_eV": -6.94, "lower_mark_eV": -8.2, "upper_mark_eV": -2.6}, "Ga 4p": {"electrons_per_atom": 2.6, "centre_eV": -2.77, "lower_mark_eV": -4.8, "upper_mark_eV": -0.4}}, "states_at_the_fermi_level_per_eV_per_atom": 0.56, "mean_states_per_eV_per_atom_in_ranges_from_the_fermi_level": {"−1.5 to 0 eV": 0.61, "−0.3 to 0 eV": 0.7, "0 to 0.3 eV": 0.34, "0 to 1.5 eV": 0.098}, "shares_at_the_fermi_level_percent": {"Nb 4d": 39, "Ga 4p": 25, "Os 5d": 19, "Ir 5d": 9, "the rest": 8}, "states_at_the_fermi_level_per_eV_per_atom_of_its_element": {"Nb 4d": 0.87, "Os 5d": 0.86, "Ir 5d": 0.42, "Ga 4s": 0.008, "Ga 4p": 0.57}}, "ground_state": {"method": "r²SCAN", "program": "our DFT code", "energy_above_hull_meV_per_atom": 0, "magnetic_order": "none"}, "notes_on_the_results": {"notes": ["Within 1.5 eV of the Fermi level the density of states, per eV and atom and averaged over about 0.1 eV, is highest (0.87) at −0.80 eV. It stays above half of that from −1.03 to +0.08 eV. Unaveraged, it is under 0.002, as in a gap or a very light band, from about +0.64 to +1.04 eV."]}, "run_times": {"this_property": ["Our DFT code, r²SCAN single point with density of states (8 atoms, 384 k-points, 2,475-point k-mesh for the density of states): 94 s on 4 vCPUs (Intel Xeon)."]}}